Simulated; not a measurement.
{"material": "amorphous Si₆₇La₂₅Ta₈ oxide", "family": "silicate, aluminate and oxynitride glasses", "design": {"Al": 0, "Mg": 0, "Sr": 0, "La": 25, "Y": 0, "Sc": 0, "Ta": 8, "Ti": 0, "nitrogen": 0}, "nominal_atomic_percent": {"Si": 22.98, "La": 8.58, "Ta": 2.74, "O": 65.69}, "method": "A learned potential (a NEP fitted to r²SCAN) cooled 16 melts of about 400 atoms from 3862 K at 7 K/ps in LAMMPS. Anions were kept from pairing in the melts, and any percentage of N in the name is of the anions. The densities and neighbours are the potential's, at 300 K, over the 16 that stayed amorphous. The mean coordination counts the anions around a cation, which lie within 3.2 Å of La, 2.1 Å of Si and 2.6 Å of Ta. The neighbours are counted in the same way. The rest are means over small cells, which the potential quenched faster. r²SCAN in the DFT code relaxed the atoms without spin, in a cell whose volume the potential had set, and HSE06 was run on the result. A gap lies between a cell's highest filled and lowest empty levels at Γ, so tail and defect states count. The formation energy is from the elements' crystals and O₂ and N₂ molecules, with no correction. The quench is many orders of magnitude faster than any real melt's, and the glass has no hydrogen or pores, so a deposited film may be denser or lighter. This composition may crystallise or unmix when it is really melted.", "check_against_measurements": {"summary": "This method's density was compared with 56 measurements on bulk silicate, aluminate and oxynitride glasses, of which 23 were new after the potential's last refit. It was 4% low on average and 11% low at worst, in the only glass with Ta, and a change between two glasses was off by 3.7% (root mean square). Only one glass had Ti, and every one with nitrogen also had Mg, Sr, Sc, Y or La. The number density is the same quantity over the known mean mass, so it has the same errors. No deposited film was compared, and nor was any gap, formation energy or coordination number.", "properties": {"density": {"bar": "met", "least_change_taken_as_resolved": "8%"}, "number density": {"bar": "met", "least_change_taken_as_resolved": "8%"}}}, "density_g_per_cm3": {"mean": 3.739, "standard_error": 0.017}, "atoms_per_nm3": {"mean": 66.509, "standard_error": 0.28}, "mean_coordination": {"mean": 4.841, "standard_error": 0.014}, "formation_energy_ev_per_atom": {"mean": -3.12, "standard_error": 0.011}, "r2scan_gap_ev": {"mean": 4.325, "standard_error": 0.097}, "hse06_gap_ev": {"mean": 5.528, "standard_error": 0.086}, "each_glass_density_g_per_cm3": [3.818, 3.77, 3.69, 3.819, 3.763, 3.69, 3.745, 3.721, 3.698, 3.791, 3.635, 3.726, 3.84, 3.613, 3.683, 3.827], "neighbours": {"La": {"O": {"number": 6.884, "distance_angstrom": 2.564}}, "Si": {"O": {"number": 4.001, "distance_angstrom": 1.63}}, "Ta": {"O": {"number": 5.477, "distance_angstrom": 1.983}}}, "small_cells": {"asked": 6, "relaxed": 6, "with_hse06": 6, "whose_relaxation_ended_early": 0, "with_crystalline_order": 0}, "run_times": ["a learned potential's quench at 7 K/ps in LAMMPS, 4 melts to a run, 4 runs (397 to 402 atoms): 3,836 to 3,899 s each on 4 vCPUs (AMD EPYC).", "a learned potential's quench of 6 small cells in LAMMPS (76 atoms): 138 s on 4 vCPUs (AMD EPYC).", "r²SCAN relaxation, 6 runs (76 to 82 atoms): 37 to 124 s each on 16 vCPUs (AMD EPYC, Intel Xeon).", "r²SCAN single point, 6 runs (76 to 82 atoms): 6 to 10 s each on 16 vCPUs (AMD EPYC, Intel Xeon).", "HSE06 single point, 6 runs (76 to 82 atoms): 13 to 24 s each on 16 vCPUs (AMD EPYC, Intel Xeon)."]}